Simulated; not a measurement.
{"formula": "C13H11ClN2O2", "space_group": "P-1", "property": "Bader charges", "method": {"name": "r²SCAN+rVV10, with Bader's analysis of the density", "program": "our DFT code", "known_error": "In our tests on over 100 crystals, our DFT code's and VASP's mean charges of an element differed by 0.01 e in the median, and by about 0.3 e at most, in perchlorates, where our DFT code's match a calculation with all the electrons."}, "notes": ["Sites are numbered by element in the order of the structure's list, and are given only where an element's atoms differ by 0.05 e or more.", "A Bader charge is not an oxidation state: in a salt it's usually smaller, and in an alloy it also counts how the atoms share the space.", "Our own script averages the atoms' charges, and gives any maximum of the density on a bond between two like atoms of a non-metal or metalloid to those atoms.", "The remaining notes are on the crystal's structure and ground state.", "In a crystal of molecules, the gap in r²SCAN+rVV10 was typically 35 to 45% narrower than by G₀W₀ in our tests."], "values": {"mean_charges_e": {"C": 0.29, "H": 0.16, "O": -1.26, "N": -1.34, "Cl": -0.26}, "charges_of_unlike_sites_e": {"C1": -0.03, "C2": 0.51, "C3": 1.37, "C4": -0.01, "C5": 0.02, "C6": 0.04, "C7": 0.38, "C8": -0.03, "C9": 0.02, "C10": 1.5, "C11": -0.02, "C12": 0.01, "C13": -0.03, "H1": 0.5, "H2": 0.05, "H3": 0.05, "H4": 0.05, "H5": 0.12, "H6": 0.09, "H7": 0.08, "H8": 0.54, "H9": 0.09, "H10": 0.1, "H11": 0.05}, "mean_basin_volumes_Å3": {"C": 9.6, "H": 5.4, "O": 16.9, "N": 13.7, "Cl": 28.3}}, "structure": {"cell": {"a": 4.857, "b": 9.79, "c": 12.407, "alpha": 104.82, "beta": 95.93, "gamma": 99.66}, "sites": [["C", "2i", 0.0144, 0.0459, 0.3591], ["C", "2i", 0.098, 0.3981, 0.7699], ["C", "2i", 0.1175, 0.3619, 0.9554], ["C", "2i", 0.155, 0.7305, 0.0818], ["C", "2i", 0.1612, 0.693, 0.2673], ["C", "2i", 0.1749, 0.8566, 0.6659], ["C", "2i", 0.2607, 0.7538, 0.5814], ["C", "2i", 0.2893, 0.7552, 0.189], ["C", "2i", 0.287, 0.8676, 0.7772], ["C", "2i", 0.3125, 0.7253, 0.3832], ["C", "2i", 0.4525, 0.6719, 0.6083], ["C", "2i", 0.4761, 0.7864, 0.8056], ["C", "2i", 0.4392, 0.3116, 0.2804], ["H", "2i", 0.0567, 0.2646, 0.5527], ["H", "2i", 0.1102, 0.0627, 0.6539], ["H", "2i", 0.171, 0.037, 0.302], ["H", "2i", 0.1258, 0.0828, 0.4451], ["H", "2i", 0.2092, 0.4544, 0.7176], ["H", "2i", 0.2469, 0.7808, 0.0221], ["H", "2i", 0.2886, 0.3742, 0.2588], ["H", "2i", 0.4218, 0.4953, 0.9035], ["H", "2i", 0.4962, 0.8253, 0.2165], ["H", "2i", 0.4408, 0.2004, 0.1074], ["H", "2i", 0.5196, 0.5976, 0.5406], ["O", "2i", 0.2566, 0.3894, 0.0514], ["O", "2i", 0.4263, 0.2517, 0.599], ["N", "2i", 0.1504, 0.7315, 0.4667], ["N", "2i", 0.2265, 0.4244, 0.8763], ["Cl", "2i", 0.1869, 0.9904, 0.8871]], "relaxed_in": "r²SCAN+rVV10", "starting_structure": "a measured one from the Crystallography Open Database"}, "ground_state": {"method": "r²SCAN+rVV10", "program": "our DFT code", "energy_above_hull_meV_per_atom": 221, "magnetic_order": "none"}, "notes_on_the_results": {"notes": ["The remaining notes are on the crystal's structure and ground state.", "Its volume ends 7% smaller than in the measured structure from which it began. The calculation leaves out thermal and zero-point expansion."]}, "run_times": {"this_property": ["Our DFT code, r²SCAN+rVV10 single point with Bader charges (58 atoms, 84 k-points): 25 s on 16 vCPUs (Intel Xeon)."]}}